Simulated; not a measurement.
{"formula": "Cs2PbV2O7", "space_group": "R-3m", "property": "refractive index and optical absorption", "method": {"name": "r²SCAN by independent particles, moved to HSE06's gap, without excitons, local fields, phonons or spin–orbit coupling", "program": "dft", "known_error": "In our tests on 54 crystals with direct gaps over 1.2 eV, it missed the refractive index measured below the gap by 3% on average, while Abbe numbers were about a quarter too high, and absorption near the edge was often only half the measured."}, "notes": ["If p, d or f levels of Pb form a band edge, spin–orbit coupling mixes them, which can brighten a weak or forbidden transition, though not one that parity forbids.", "The onsets share the error of HSE06's gap. In our tests on 35 oxides of early transition metals to which it gave over 4 eV, HSE06's gap was always wider than the measured one, mostly an edge of absorption, by 1.0 eV on average.", "Coordinates of k are in the reciprocal axes of the conventional cell.", "The remaining notes are on the crystal's structure and ground state.", "In a chromate or an alkali metal's vanadate, the gap in r²SCAN can be too wide, as four were by 15 to 23% in our tests."], "caution": "Some of these results are doubtful; see the notes after them.", "structure": {"cell": {"a": 6.395, "c": 22.367}, "sites": [["Cs", "6c", 0, 0, 0.2544], ["Pb", "3a", 0, 0, 0], ["V", "6c", 0, 0, 0.4201], ["O", "3b", 0, 0, 0.5], ["O", "18h", 0.1439, 0.8561, 0.6046]], "relaxed_in": "r²SCAN", "starting_structure": "a calculated one from the Alexandria database"}, "values": {"refractive_index_at_long_wavelengths": 1.87, "electronic_permittivity": 3.49, "refractive_index_at_589_nm": 1.92, "refractive_index_at_589_nm_by_polarisation": {"across c": 1.96, "along c": 1.85}, "birefringence_at_long_wavelengths": 0.101, "birefringence_at_589_nm": 0.11, "abbe_number": 22, "onset_of_direct_absorption_at_1_per_μm_eV": 4.5, "onset_above_band_gap_eV": 0.05, "onset_of_direct_absorption_at_10_per_μm_eV": 4.97, "direct_absorption_at_589_nm_per_μm": 0, "efficiency_of_an_ideal_solar_cell_0.5_μm_thick_by_direct_absorption_percent": 0.0}, "ground_state": {"method": "r²SCAN", "program": "dft", "energy_above_hull_meV_per_atom": 27, "magnetic_order": "none"}, "notes_on_the_results": {"notes": ["Every transition is moved up by 0.96 eV, which makes the least direct gap 4.50 eV, as in HSE06. The band gap in HSE06 is 4.45 eV, and without phonons nothing is absorbed between the two.", "The transition across r²SCAN's least direct gap, at a point near k = (0.4, 0.2, 0.5), is weak: its Kane energy 2|p|²/m is 0.19 eV, as a mean over polarisations (0.22 across c and 0.13 along c). The first transition at that point whose mean Kane energy is 1 eV or more lies 0.49 eV higher.", "Up to 11 eV, the mean ε₂, smoothed by 0.1 eV, has peaks of 7.0 at 5.2 eV, 4.6 at 5.9 eV and 3.6 at 8.0 eV.", "Spin–orbit coupling, which is left out, narrows the least direct gap by 0.16 eV, and may move the onsets by as much."]}, "run_times": {"this_property": ["HSE06 single point with band energies (12 atoms, 25 k-points, bands at 5 k-points): 27 s on 16 vCPUs (Intel Xeon).", "r²SCAN single point with independent-particle optics (12 atoms, 108 k-points, 110 bands, k·p interpolation between the k-points): 58 s on 4 vCPUs (Intel Xeon).", "r²SCAN single point with independent-particle optics (12 atoms, 108 k-points, 1 k-point for the optics, 36 empty bands): 20 s on 4 vCPUs (Intel Xeon).", "Together these used 12 vCPU-minutes."]}}